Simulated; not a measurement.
{"subject": "Segregation of Ag in place of W to the (112)[1-10] symmetric tilt boundary of WSi2 (C11b)", "series": ["Guests in place of W at the (112)[1-10] symmetric tilt boundary of WSi2 (C11b), in which the guest changes", "Ag in place of W at the grain boundaries of WSi2 (C11b), in which the boundary changes"], "method": "Plane-wave PAW r²SCAN, at a cutoff of 420 eV, with no spin–orbit coupling, zero-point energy or entropy. The periodic cell has 168 sites and one guest for every 0.82 nm² of the boundary, 9.1 Å from its images. Its size is fixed, and its second boundary, whose atoms are held, is 14.1 Å away. The learned potential PET-MAD proposed forms at the boundary from 20 starts. r²SCAN relaxed 2 of those forms, mostly the likeliest to be lowest. The perfect crystal, in a cell of 81 sites, was searched likewise. Throughout, the perfect crystal included, the guest replaces one W atom. It may prefer another sort of site, which isn't compared here. A guest beside a vacancy wasn't tried, and a large one may lie lower there. Relaxations ran to 0.015 eV/Å, looser than the program's default, on 5 k-points with a Gaussian smearing of 0.25 eV. Each energy is a single point on 24 k-points, at a smearing of 0.15 eV, with a search for lower electronic states, extrapolated to no smearing. In those the program solves a few k-points and interpolates to the rest, which isn't its default, and the search's trials take a coarser mesh. The other cells' meshes are about as dense. The other methods are such single points on r²SCAN's lowest structures, scaled to their own volume of WSi2: PBEsol (330 eV, lengths × 0.9988) and RPBE (330 eV, lengths × 1.011). Neighbours are an element's atoms up to 1.25 times as far as its nearest. A Bader charge is left out where the program warned that the basins are ill-defined. A segregation energy is a form's energy less that of the guest's lowest form in the perfect crystal, so a negative one means that the boundary binds it. The perfect crystal's lowest form was also relaxed in r²SCAN in a cell of 432 sites. That changes its lowest energy by -0.03 eV in r²SCAN, -0.02 eV in PBEsol and -0.03 eV in RPBE, and the segregation energies count from there. Whether the guest would dissolve or precipitate isn't tested.", "known_errors": "In our tests on 6 cases in conducting compounds, twice the area moved the lowest segregation energy by 0.03 eV on average (3% of the mean size, and at most 0.05 eV), and the change in the work of separation by 0.02 eV on average (2% of the mean size, and at most 0.03 eV). Harder searches on other potentials found a form over 0.05 eV lower, in the bulk or at the boundary, in 1 of 20 random cases, and on the faces in 1 of 20. The wider cells were of NiAl, RuAl and TiN, the searches were in those, ZrN and TaN, and neither had a silicide or an antisite. In MoSi2 and WSi2 a defect's energy can converge slowly with the cell's size. So a weak binding's sign may differ at a lower coverage. ", "lab_check": "Too few measurements could be compared to pass or fail our segregation energies in conducting compounds. Against the only one, a loosely measured free energy in NiAl, r²SCAN bound the guest too strongly, by 438% of the measured size.", "clean_boundary": {"method": "r²SCAN", "crystal": "C11b", "disorientation_deg": 60.27, "energy_J_m2": 1.663, "excess_volume_A": 0.39, "work_of_separation_J_m2": 3.43, "roomiest_hole_radius_A": 2.3, "roomiest_hole_radius_in_the_bulk_A": 1.74, "repeat_in_coincidence_cells": 1, "found_by": "A search of 8,055 trials on interatomic potentials, ranked by the learned PET-MAD, varied the grains' slide, the boundary's number of atoms and its repeat, at the crystal's composition. r²SCAN relaxed the lowest candidates, and this is the lowest of those that ended soundly, or the simplest that ties with it. Another form lies within 3% of its energy."}, "in_the_perfect_crystal": [{"form": "in place of W", "r²SCAN": {"site_without_the_guest": {"neighbours": "10 Si at a mean 2.61 Å and 4 W at a mean 3.21 Å", "Voronoi_volume_A3": 13.4}, "guest_to_neighbours_A": {"Si": [2.67, 2.67, 2.67, 2.67, 2.68, 2.68, 2.68, 2.68, 2.68, 2.68], "W": [3.23, 3.24, 3.25, 3.25]}, "guest_Voronoi_volume_A3": 14.3, "largest_move_of_the_host_A": 0.07, "guest_Bader_charge_e": -0.23}}], "at_the_boundary": [{"form": "in place of W, on the plane (the roomiest site)", "such_places_per_nm2": 4.88, "r²SCAN": {"site_without_the_guest": {"neighbours": "10 Si at a mean 2.69 Å and 4 W at a mean 3.38 Å", "Voronoi_volume_A3": 15.7}, "guest_to_neighbours_A": {"Si": [2.59, 2.6, 2.81, 2.82, 2.82, 2.82, 2.82, 2.83, 2.83, 2.84], "W": [3.4, 3.4, 3.41, 3.41]}, "guest_Voronoi_volume_A3": 17.0, "largest_move_of_the_host_A": 0.12, "segregation_energy_eV": -1.0}}, {"form": "in place of W, 2.2 Å from the plane (the tightest site)", "such_places_per_nm2": 9.75, "r²SCAN": {"site_without_the_guest": {"neighbours": "9 Si at a mean 2.59 Å and 4 W at a mean 3.27 Å", "Voronoi_volume_A3": 14.6}, "guest_to_neighbours_A": {"Si": [2.55, 2.55, 2.58, 2.64, 2.69, 2.69, 2.69, 2.7, 2.79], "W": [3.1, 3.1, 3.53, 3.53]}, "guest_Voronoi_volume_A3": 15.5, "largest_move_of_the_host_A": 0.12, "guest_Bader_charge_e": -0.29, "segregation_energy_eV": -0.53}}], "lowest_form": {"segregation_energy_eV": {"r²SCAN": -1.0, "PBEsol": -0.87, "RPBE": -0.94}, "agreement": "The methods agree on the sign. In r²SCAN, PBEsol and RPBE the boundary binds the guest. They span 0.13 eV, or 13% of the largest."}, "cohesion": {"method": "The cell is parted at the weakest cut that was found for the clean boundary (others may be as weak) by 13 Å of vacuum, with a dipole correction, and relaxed. The change in the work of separation is the guest's energy on the faces less that in its lowest form at the boundary (Rice and Wang's measure), so a positive one strengthens it and a negative one embrittles it. This is ideal brittle parting, with no plasticity, and it matters only as far as the guest gathers there. r²SCAN relaxed 2 of the potential's forms on the faces.", "lab_check": "Too few measurements could be compared to pass or fail our changes to cohesion in conducting compounds. r²SCAN had the right sign for 0 of 2 guests that mechanical tests find to strengthen NiAl's boundaries, or for 2 of 2 with the guest left where the cut finds it. No other compound was checked.", "with_the_guest_in_its_lowest_form_on_or_just_under_either_face": {"form": "in place of W, 0.8 Å beneath the outermost plane of a face that ends in Si, though open to the vacuum", "r²SCAN": {"site_without_the_guest": {"neighbours": "7 Si at a mean 2.55 Å and 2 W at a mean 3.15 Å"}, "guest_to_neighbours_A": {"Si": [2.6, 2.6, 2.63, 2.63, 2.64, 2.7, 2.7], "W": [3.11, 3.11]}, "largest_move_of_the_host_A": 0.21, "guest_Bader_charge_e": -0.26, "change_in_work_function_eV": 0.09, "segregation_energy_eV": -3.2}, "change_in_work_of_separation_eV_per_guest": {"r²SCAN": -2.21, "PBEsol": -2.21, "RPBE": -1.94}, "at_this_coverage": {"r²SCAN": {"J_m2": -0.43, "percent_of_the_clean_work": -12.6}}, "agreement": "The methods agree on the sign. In r²SCAN, PBEsol and RPBE it lowers the work of separation of the boundary. They span 0.27 eV, or 12% of the largest."}, "with_the_guest_left_where_that_cut_finds_it": "the same form"}, "structure": {"about": "The lowest form at the boundary, relaxed in r²SCAN, in Å, from the guest outwards. The boundary is normal to z.", "cell": [[9.084, 0.0, 0.0], [4.542, 9.029, 0.0], [0.0, 0.0, 28.266]], "atoms": "Ag 0.00 0.00 0.00; Si 0.00 -2.16 -1.44; Si 0.00 -2.15 1.46; Si 0.00 2.44 -1.39; Si 0.00 2.44 1.41; Si 0.00 0.04 -2.82; Si 2.34 1.13 -1.10; Si -2.34 1.13 -1.10; Si 2.34 1.13 1.12; Si -2.34 1.13 1.12; Si 0.00 0.04 2.83; W 2.29 -1.09 -2.26; W -2.29 -1.09 -2.26; W 2.29 -1.09 2.28; W -2.29 -1.09 2.28; Si 2.25 -3.38 -1.11; Si -2.26 -3.38 -1.11; Si 2.25 -3.38 1.13; Si -2.26 -3.38 1.13; Si 2.28 1.17 -3.56; Si -2.28 1.17 -3.56; Si 2.28 1.17 3.58; Si -2.28 1.17 3.58; W 0.00 -4.42 0.01; W 4.54 0.07 0.01; W 0.00 -2.21 -4.12; W 2.28 3.43 -2.22; W -2.28 3.43 -2.22; W 2.28 3.43 2.24; W -2.28 3.43 2.24; W 0.00 -2.21 4.14; W 0.00 2.30 -4.10; W 0.00 2.30 4.12; Si -4.54 -2.13 -1.34; Si -4.54 -2.13 1.36; Si 0.00 -4.46 -2.77; Si 0.00 -4.46 2.79; Si 4.54 2.39 -1.35; Si 4.54 2.39 1.37; Si 4.54 0.07 -2.77; Si 4.54 0.07 2.79; Si 2.27 -3.35 -3.56; Si -2.28 -3.35 -3.56; Si 2.27 -3.35 3.58; Si 2.27 -1.08 -4.78; Si -2.28 -3.35 3.58; Si -2.27 -1.09 -4.78; Si 2.27 -1.08 4.80; Si -2.27 -1.08 4.80; Si 0.00 0.06 -5.43; Si 0.00 0.06 5.45; Si 2.27 3.43 -4.77; Si -2.27 3.43 -4.77; Si 2.27 3.43 4.79; Si -2.27 3.43 4.79; W -4.54 -4.42 0.01; W -4.54 -2.21 -4.11; W -4.54 -2.21 4.13; W 4.54 2.32 -4.12; W 4.54 2.32 4.14; W 2.27 1.17 -6.12; W -2.27 1.17 -6.12; W 2.27 1.17 6.14; W -2.27 1.17 6.14; Si -4.54 -4.45 -2.76; Si -4.54 -4.45 2.78; Si 0.00 -4.46 -5.43; Si 0.00 -4.46 5.45; Si 4.54 0.06 -5.43; Si 4.54 0.06 5.45; Si 0.00 -2.23 -6.73; Si 0.00 2.29 -6.73; Si 0.00 -2.23 6.75; Si 0.00 2.29 6.75; W 2.27 -3.35 -6.11; W -2.27 -3.35 -6.11; W 2.27 -3.35 6.13; W -2.27 -3.35 6.13; Si 2.27 -1.09 -7.42; Si -2.27 -1.09 -7.42; Si 2.27 -1.09 7.44; Si -2.27 -1.09 7.44; W 0.00 0.04 -8.03; W 0.00 0.04 8.05; Si -4.54 -4.46 -5.43; Si -4.54 -4.46 5.45; Si -4.54 -2.22 -6.72; Si -4.54 -2.22 6.74; Si 4.54 2.29 -6.73; Si 4.54 2.29 6.75; Si 2.27 3.43 -7.42; Si -2.27 3.43 -7.42; Si 2.27 3.43 7.44; Si -2.27 3.43 7.44; Si 2.27 1.15 -8.71; Si -2.27 1.15 -8.71; Si 2.27 1.15 8.73; Si -2.27 1.15 8.73; W 0.00 -4.48 -8.03; W 0.00 -4.48 8.05; W 4.54 0.04 -8.03; W 4.54 0.04 8.05; Si 2.27 -3.37 -8.71; Si -2.27 -3.37 -8.71; Si 2.27 -3.36 8.73; Si -2.27 -3.36 8.73; Si 0.00 -2.23 -9.38; Si 0.00 2.29 -9.37; Si 0.00 -2.23 9.40; Si 0.00 2.29 9.39; W -4.54 -4.48 -8.03; W -4.54 -4.48 8.05; W 2.27 -1.10 -10.04; W -2.27 -1.10 -10.04; W 2.27 -1.10 10.06; W -2.27 -1.10 10.06; Si 0.00 0.03 -10.57; Si 0.00 0.03 10.59; Si -4.54 -2.23 -9.37; Si 4.54 2.29 -9.37; Si -4.54 -2.23 9.39; Si 4.54 2.29 9.39; W 2.27 3.41 -10.04; W -2.27 3.41 -10.03; W 2.27 3.41 10.05; W -2.27 3.41 10.05; Si 0.00 -4.48 -10.57; Si 0.00 -4.48 10.59; Si 4.54 0.03 -10.57; Si 4.54 0.03 10.59; Si 2.27 1.14 -11.37; Si -2.27 1.14 -11.37; Si 2.27 1.14 11.39; Si -2.27 1.14 11.39; Si 2.27 -3.37 -11.37; Si -2.27 -3.37 -11.37; Si 2.27 -3.37 11.39; Si -2.27 -3.37 11.39; W 0.00 -2.23 -11.92; W 0.00 2.28 -11.92; W 0.00 -2.23 11.94; W 0.00 2.28 11.94; Si -4.54 -4.48 -10.57; Si -4.54 -4.48 10.59; W -4.54 -2.23 -11.92; W 4.54 2.28 -11.92; W -4.54 -2.23 11.94; W 4.54 2.28 11.94; Si 0.00 0.08 -13.00; Si 0.00 0.08 13.02; Si 2.27 -1.20 -12.78; Si -2.27 -1.20 -12.78; Si 2.27 -1.20 12.80; Si -2.27 -1.20 12.80; Si 2.27 3.32 -12.78; Si -2.27 3.32 -12.78; Si 2.27 3.32 12.80; Si -2.27 3.32 12.80; Si 0.00 -4.43 -13.00; Si 0.00 -4.43 13.02; Si 4.54 0.08 -13.00; Si 4.54 0.08 13.02; W 2.27 1.10 -14.12; W -2.27 1.10 -14.12; Si -4.54 -4.43 -13.00; Si -4.54 -4.43 13.02; W 2.27 -3.41 -14.12; W -2.27 -3.41 -14.12"}, "run_times": ["relaxations with the learned potential PET-MAD, which propose the guest's sites, 3 runs (81 to 168 atoms): 45 to 215 s each on 16 vCPUs (AMD EPYC, Intel Xeon).", "r²SCAN relaxation, 11 runs (81 to 168 atoms): 46 to 935 s each on 8 vCPUs (AMD EPYC, AMD EPYC 9755, Intel Xeon, Intel Xeon 6975P-C).", "r²SCAN single point, with a search for lower electronic states, in the DFT code, 4 runs (81 atoms): 238 to 588 s each on 8 vCPUs (AMD EPYC, Intel Xeon).", "PBEsol stresses of the perfect crystal, for its lattice, in the DFT code (3 atoms): 22 s on 16 vCPUs (AMD EPYC).", "PBEsol single point, with a search for lower electronic states, in the DFT code, 4 runs (81 atoms): 87 to 293 s each on 8 vCPUs (AMD EPYC, AMD EPYC 9755, Intel Xeon Platinum 8259CL).", "RPBE stresses of the perfect crystal, for its lattice, in the DFT code (3 atoms): 25 s on 16 vCPUs (AMD EPYC).", "RPBE single point, with a search for lower electronic states, in the DFT code, 4 runs (81 atoms): 82 to 138 s each on 8 vCPUs (AMD EPYC, AMD EPYC 9755).", "r²SCAN single point, with a search for lower electronic states, in the DFT code, 2 runs (168 atoms): 431 to 1,082 s each on 16 vCPUs (AMD EPYC).", "r²SCAN single point, with a search for lower electronic states, in the DFT code, 5 runs (168 to 432 atoms): 42 to 71 s each on one H100.", "PBEsol single point, with a search for lower electronic states, in the DFT code, 6 runs (168 to 432 atoms): 24 to 30 s each on one H100.", "RPBE single point, with a search for lower electronic states, in the DFT code, 6 runs (168 to 432 atoms): 26 to 34 s each on one H100.", "r²SCAN relaxation (432 atoms): 20 s on one H100."]}